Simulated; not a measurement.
{"formula": "MnSnO3", "space_group": "C2/c", "property": "Mössbauer parameters", "of": {"nucleus": "119Sn"}, "method": {"name": "r²SCAN", "program": "dft", "known_error": "In our tests its isomer shifts missed 27 measured ones by 0.12 mm/s on average, and its splittings were typically a quarter off, and too large for tin(II)."}, "notes": ["The parameters are for atoms at rest. Velocities are for the γ ray of 23.87 keV. They are calculated without the U, on the structure and in the magnetic order that r²SCAN+U gave. The splitting has the sign of eQVzz, for the excited level's tabulated quadrupole moment Q of −132 mb (Stone, IAEA, INDC(NDS)-0833, 2021).", "The hyperfine field rests on the calculated magnetic order, leaves out its orbital and dipolar parts, and isn't given as a value. At Sb in Pd₂MnSb it was 15% too large (Phys. Rev. C 13, OSTI 7362589).", "The isomer shift is against CaSnO₃ or SnO₂, from the density at the nucleus by a straight line that is fitted to the measured shifts of 27 sites. How well it ranks similar crystals hasn't been tested.", "Spin–orbit coupling is left out, which can move the gradients at and beside Sn. In our tests it moved some heavy elements' by next to nothing, and Bi's in Bi₂Se₃ by over half.", "The gradients are those of the magnetic state, whose order, uneven filling of the orbitals or slight distortion can give a site a gradient or an asymmetry that the structure's symmetry forbids.", "The remaining notes are on the crystal's structure and ground state.", "In our tests on oxides of divalent Mn or Ni, the gap in r²SCAN with a U was mostly too narrow, by up to 1.8 eV.", "r²SCAN+U can choose the wrong magnetic order, or give one to a crystal that really has none."], "caution": "The crystal's structure or ground state is in some doubt; see the notes after the results.", "values": {"sites": {"Sn": {"isomer_shift_mm_per_s": 0.27, "quadrupole_splitting_mm_per_s": -0.76, "Vzz_1e21_V_per_m2": 8.47, "asymmetry": 0.73, "Vzz_axis": "towards a neighbouring O", "contact_hyperfine_field_T": null}}}, "structure": {"cell": {"a": 10.387, "b": 9.242, "c": 5.554, "beta": 96.57}, "sites": [["Mn", "4e", 0, 0.112, 0.25], ["Mn", "4e", 0, 0.7099, 0.25], ["Sn", "8f", 0.2493, 0.4209, 0.0459], ["O", "8f", 0.1263, 0.064, 0.6249], ["O", "8f", 0.1275, 0.2395, 0.0669], ["O", "8f", 0.1461, 0.4364, 0.7123]], "relaxed_in": "r²SCAN+U (U = 1.7 eV on Mn)", "starting_structure": "a calculated one from the Alexandria database"}, "ground_state": {"method": "r²SCAN+U", "program": "dft", "energy_above_hull_meV_per_atom": 77, "magnetic_order": "antiferromagnetic"}, "notes_on_the_results": {"notes": ["At Sn the calculation gives a contact hyperfine field of size 3.4 T.", "By Löwdin's projections, Sn's valence shell holds 0.85 s and 1.49 p electrons, of which the p orbital along the axis of Vzz holds 0.49 electrons, and the two across it 0.50 each on average. These counts move charge from anions to cations, so they compare only between sites with like neighbours, and to about 0.03 electron. In our tests an imbalance of under 0.2 electron followed the gradient poorly. In a few test crystals an s electron was worth about +3.6 mm/s of shift, and a p electron −0.4.", "The remaining notes are on the crystal's structure and ground state.", "Another structure of this formula, a measured one (COD 1004021) in space group R-3, lies 75 meV per atom below the crystal."]}, "run_times": {"this_property": ["r²SCAN single point (20 atoms, 32 k-points, spin-polarised): 45 s on 4 vCPUs (Intel Xeon).", "r²SCAN single point (20 atoms, 147 k-points, spin-polarised): 35 s on 16 vCPUs (Intel Xeon).", "r²SCAN single point with electric field gradients (20 atoms, 147 k-points, spin-polarised): 64 s on 16 vCPUs (Intel Xeon).", "r²SCAN single point (20 atoms, 147 k-points, spin-polarised): 2.3 min on 16 vCPUs (Intel Xeon).", "Together these used 66 vCPU-minutes."]}}